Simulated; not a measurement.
{"formula": "SrZnF4", "space_group": "I4_1/a", "property": "vacancy", "of": {"defect": "F vacancy", "charge": 0}, "method": {"name": "r²SCAN supercell, relaxed in a fixed cell", "program": "dft", "known_error": "In 25 pure metals the vacancy's energy was 0.3 eV from the measured one on average and up to 1.1 eV off, and five vacancies other than O's in compounds with a gap were 0.2 to 1.1 eV too low; no alloy or metallic compound was checked, and of magnetic compounds only two oxides, whose O vacancies were 0.3 and 0.9 eV too high."}, "notes": ["It is in a supercell of 60 atoms that repeats every 10.4 Å.", "In the compound the chemical potential of F is at most its element's, and wherever it is lower, the vacancy costs less by as much.", "Only the neutral defect was calculated, though in a crystal with a gap a charged one may cost less.", "The remaining notes are on the crystal's structure and ground state.", "The gap of a halide in r²SCAN is typically 25 to 35% too narrow, by our tests."], "values": {"formation_energy_with_its_atom_put_in_its_element_eV": 5.83, "the_same_with_no_atom_moved_eV": 6.05, "element_as": "F₂ molecules", "change_of_net_moment_muB": 1.0}, "structure": {"origin_choice": 2, "cell": {"a": 5.445, "c": 11.635}, "sites": [["Sr", "4a", 0, 0.25, 0.125], ["Zn", "4b", 0, 0.25, 0.625], ["F", "16f", 0.1638, -0.0036, 0.7103]], "relaxed_in": "r²SCAN", "starting_structure": "a measured one from the Crystallography Open Database"}, "ground_state": {"method": "r²SCAN", "program": "dft", "energy_above_hull_meV_per_atom": 17, "magnetic_order": "none"}, "notes_on_the_results": {"notes": ["Relaxing moves the nearest atom, Zn, by 0.26 Å inwards.", "The crystal's gap in r²SCAN is 5.91 eV, and the vacancy leaves 1.0 electrons in it, about 3.8 eV above the valence band, and 1.0 empty states in it, about 5.4 eV above the valence band.", "A learned potential (PET-OMat) gave DFT its first guess. It also pushed the atoms around this vacancy to look for other minima, and the lowest that it reached in that way led DFT to the same energy as another starting structure."]}, "run_times": {"this_property": ["The learned potential PET-OMat, relaxations of a supercell with a vacancy (59 atoms, 1 defect position): 41 s on 16 vCPUs (AMD EPYC).", "r²SCAN relaxation in a fixed cell, 5 runs (2×2×2 k-mesh): from 20 s (60 atoms, 4 steps) to 71 s (59 atoms, spin-polarised, 4 steps) on 16 vCPUs, summing to 4.2 min.", "r²SCAN single point, 6 runs (59 atoms, spin-polarised): from 25 s (2×2×2 k-mesh) to 2.1 min (3×3×3 k-mesh) on 16 vCPUs (Intel Xeon), summing to 5.4 min.", "r²SCAN single point, 2 runs (12 atoms): 9 s (40 k-points) and 17 s (135 k-points) on 4 vCPUs (Intel Xeon).", "Together these used 2.8 vCPU-hours.", "Its runs, timed or not, include those on the perfect crystal, but not any shared ones behind its element's energy."]}}